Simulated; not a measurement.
{"formula": "K3SeBrF6", "space_group": "P4/mbm", "property": "refractive index and optical absorption", "method": {"name": "r²SCAN by independent particles, moved to HSE06's gap, without excitons, local fields, phonons or spin–orbit coupling", "program": "dft", "known_error": "In our tests on 54 crystals with direct gaps over 1.2 eV, it missed the refractive index measured below the gap by 3% on average, while Abbe numbers were about a quarter too high, and absorption near the edge was often only half the measured."}, "notes": ["The remaining notes are on the crystal's structure and ground state.", "The gap of a halide in r²SCAN is typically 25 to 35% too narrow, by our tests."], "values": {"refractive_index_at_long_wavelengths": 1.59, "electronic_permittivity": 2.54, "refractive_index_at_589_nm": 1.62, "refractive_index_at_589_nm_by_polarisation": {"across c": 1.61, "along c": 1.63}, "birefringence_at_long_wavelengths": 0.019, "birefringence_at_589_nm": 0.019, "abbe_number": 35, "onset_of_direct_absorption_at_1_per_μm_eV": 5.51, "onset_above_band_gap_eV": 0.05, "onset_of_direct_absorption_at_10_per_μm_eV": 5.56, "direct_absorption_at_589_nm_per_μm": 0, "efficiency_of_an_ideal_solar_cell_0.5_μm_thick_by_direct_absorption_percent": 0.0}, "structure": {"cell": {"a": 8.358, "c": 6.123}, "sites": [["K", "2a", 0, 0, 0], ["K", "4h", 0.1647, 0.6647, 0.5], ["Se", "2d", 0, 0.5, 0], ["Br", "2b", 0, 0, 0.5], ["F", "4g", 0.1643, 0.6643, 0], ["F", "8k", 0.3877, 0.8877, 0.2346]], "relaxed_in": "r²SCAN", "starting_structure": "a calculated one from the Open Quantum Materials Database"}, "ground_state": {"method": "r²SCAN", "program": "dft", "energy_above_hull_meV_per_atom": 51, "magnetic_order": "none"}, "notes_on_the_results": {"notes": ["Every transition is moved up by 0.95 eV, which makes the least direct gap 5.51 eV, as in HSE06. The band gap in HSE06 is 5.46 eV, and without phonons nothing is absorbed between the two.", "The transition across r²SCAN's least direct gap, at M, is weak: its Kane energy 2|p|²/m is 0.95 eV, as a mean over polarisations (1.4 across c and 0.00 along c). Several states lie at each end, and the Kane energy is summed over those at one end. The first transition at that point whose mean Kane energy is 1 eV or more lies 0.71 eV higher. But absorption is strong just above that gap, so the transition across the least direct gap doesn't describe the edge.", "Some polarisation reaches 1 per μm at 5.51 eV, and at 5.85 eV all of them do, a spread of 0.34 eV. By axis, it is first reached at 5.51 eV across c and 5.85 eV along c.", "Up to 13 eV, the mean ε₂, smoothed by 0.1 eV, has 5 peaks, of which the lowest in energy and the most prominent are 2.4 at 5.8 eV, 5.5 at 6.3 eV, 6.3 at 9.9 eV and 1.8 at 11.5 eV.", "The onsets share the error of HSE06's gap. In our tests on crystals other than halides to which it gave 4 to 6 eV, HSE06 missed 14 measured band gaps by 0.4 eV on average, nearly always too narrow, and 28 edges of absorption by as much, either way."]}, "run_times": {"this_property": ["HSE06 single point with band energies (22 atoms, 3×3×3 k-mesh, bands at 5 k-points): 28 s on 16 vCPUs (Intel Xeon).", "r²SCAN single point with independent-particle optics (22 atoms, 54 k-points, 175 bands, k·p interpolation between the k-points): 90 s on 4 vCPUs (Intel Xeon).", "r²SCAN single point with independent-particle optics (22 atoms, 54 k-points, 1 k-point for the optics, 49 empty bands): 35 s on 4 vCPUs (Intel Xeon).", "Together these used 16 vCPU-minutes."]}}